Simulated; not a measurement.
{"formula": "Li3BO3", "space_group": "P2_1/c", "property": "relaxed structure and ground state", "method": {"name": "revPBE", "program": "dft", "in_general": "The crystal is relaxed with density functional theory in a plane-wave PAW code, using revPBE, a GGA functional, with spin. DFT starts from a learned potential's guess (PET-MAD or PET-OMat) where that lies near the starting structure, and from the starting structure too where the guess goes far. A few collinear magnetic orders are tried wherever a moment survives, and the relaxation keeps the starting symmetry unless such an order lowers it. All this is at 0 K, for perfectly ordered crystals, without zero-point energy, spin–orbit coupling, a Hubbard U or long-range dispersion forces."}, "values": {"volume_Å3_per_atom": 9.27, "density_g_per_cm3": 2.04, "formation_energy_eV_per_atom": -2.148, "band_gap_eV": 5.18, "least_direct_gap_eV": 5.18, "magnetic_order": "none"}, "structure": {"cell": {"a": 3.362, "b": 9.301, "c": 8.478, "beta": 101.79}, "sites": [["Li", "4e", 0.0092, 0.23, 0.4811], ["Li", "4e", 0.2253, 0.0223, 0.8867], ["Li", "4e", 0.4059, 0.5739, 0.8667], ["B", "4e", 0.3007, 0.1861, 0.2445], ["O", "4e", 0.1448, 0.1735, 0.7193], ["O", "4e", 0.2682, 0.0936, 0.1124], ["O", "4e", 0.4675, 0.1378, 0.3992]], "relaxed_in": "revPBE", "starting_structure": "a measured one from the Crystallography Open Database", "before_relaxation": {"space_group": "P2_1/c", "cell": {"a": 3.265, "b": 9.18, "c": 8.316, "beta": 101.05}, "sites": [["Li", "4e", 0.0066, 0.233, 0.4825], ["Li", "4e", 0.229, 0.0229, 0.887], ["Li", "4e", 0.4068, 0.5712, 0.8669], ["B", "4e", 0.302, 0.1859, 0.246], ["O", "4e", 0.1388, 0.1751, 0.7218], ["O", "4e", 0.2755, 0.0936, 0.1138], ["O", "4e", 0.4744, 0.1388, 0.4004]]}}, "measured": ["Measured at an unlisted temperature: a = 3.265 Å, b = 9.180 Å, c = 8.316 Å and β = 101.05° (Stewner, Acta Crystallographica B 27, 904, 1971; COD 2106065). The relaxed volume is 6.1% larger. In the measured cell, the relaxed fractional coordinates put every atom within 0.04 Å of its measured place."], "notes_on_the_results": {"notes": ["Relaxed Li₃BO₃: space group P2_1/c, 28 atoms in the primitive cell, 9.27 Å³ per atom, 2.04 g/cm³", "Neighbours: Li1 has 5 O (4 at 2.00 to 2.07 and 1 at 2.52 Å). Li2 has 4 O (2 at 1.98, 1 at 2.00 and 1 at 2.01 Å) [LiO₄ tetrahedron, angles 94 to 115°]. Li3 has 4 O (1 at 1.99, 2 at 2.03 and 1 at 2.07 Å) [LiO₄, with angles of 99 to 124°; 1 more O at 2.62 Å]. B has 3 O (1 at 1.39, 1 at 1.40 and 1 at 1.41 Å). O1 has 1 B at 1.41 Å and 5 Li (4 at 1.98 to 2.07 and 1 at 2.52 Å). O2 and O3 have 1 B at 1.39 to 1.40 Å and 4 Li at 1.98 to 2.07 Å. The shortest Li–B distance is 2.38 Å and Li–Li 2.41 Å.", "Formation energy: −2.148 eV per atom, from bcc Li (space group Im-3m), α-rhombohedral B (space group R-3m) and O₂ molecules.", "Magnetism: no moments survive from a start with parallel spins.", "Band gap (revPBE): 5.18 eV, direct, at Γ."]}, "run_times": {"this_calculation": ["The learned potential PET-MAD, first guess at the structure, which DFT may not use (28 atoms): 15 s on 4 vCPUs (Intel Xeon).", "revPBE single point (28 atoms, 48 k-points, spin-polarised): 22 s on 4 vCPUs (Intel Xeon).", "revPBE single point (28 atoms, 168 k-points): 13 s on 16 vCPUs (Intel Xeon).", "revPBE relaxation (28 atoms, 48 k-points, 7 steps): 10 s on 16 vCPUs (AMD EPYC).", "revPBE single point with band energies (28 atoms, 48 k-points, bands at 107 k-points): 11 s on 16 vCPUs (AMD EPYC).", "revPBE single point with band energies, 2 runs (28 atoms, 48 k-points): 5 s (bands at 16 k-points) and 16 s (bands at 10 k-points) on 4 vCPUs.", "Together these used 13 vCPU-minutes."]}}